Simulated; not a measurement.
{"property": "XPS core-level shifts at a defect", "host": "rhombohedral LaAlO₃", "formula": "LaAlO3", "space_group": "R-3c", "defect": "Zn on a site of Al", "symbol": "Zn_Al(-1)", "charge": -1, "series": ["Core-level shifts of the host's atoms around a guest on a site of Al in rhombohedral LaAlO₃"], "method": "Every value is calculated by DFT, and not measured, in the plane-wave PAW program VASP 6.6.1. The cell has 160 sites, on a lattice from r²SCAN in our DFT code, with one mean-value k-point, a cutoff of 410 eV, a finer grid for the density than usual and the PAW files Al_GW, La, O and Zn. The start is the lowest state of this charge in an earlier search of many sites, shapes and spins, in r²SCAN and HSE06. Its relaxation is in the meta-GGA r²SCAN, as a closed shell. That state's bonds, charges and core levels are used to choose at most three atoms, within 5.5 Å of the defect. On that structure, r²SCAN, the screened hybrid HSE06 and the GGA PBEsol give each one's binding energy as the difference of two total energies (ΔSCF), without and with a whole core hole. Its electron leaves the cell, the valence electrons relax, and the atoms and the other core electrons are held. The hole has no spin, and there is no spin–orbit coupling. Such an energy holds a constant of the PAW file, so only its shift is given, from a reference in the same supercell. Our own code aligns each cell with the perfect one by its far atoms' core levels, and takes out the potential of a charged defect's images, as Kumagai and Oba's point charges (Phys. Rev. B 89, 195205) in the crystal's calculated static permittivity. Bader charges are from critic2, with the smooth valence density summed in the whole density's basins, so they can differ from all-electron ones. The warm-ups start from neutral atoms' density, which in a charged cell draws a harmless warning from VASP's mixer (BRMIX).", "definitions": "A positive shift is to a higher binding energy. It's that between two peaks of one sample, with one Fermi level, in the limit of few defects. A defect that moves the Fermi level also moves all the peaks together, which isn't counted. A charged defect's own potential is counted, with no screening by free carriers or by a nearby defect of the other sign. The initial-state part is from the Kohn–Sham core level in the ground state, and the screening part is the rest, which is negative where the electrons screen the hole better than at the reference. The final state is the one that an SCF with a closed shell reached, and there are no satellites, widths or intensities. Few atoms lie beside a dilute defect, so a shift doesn't show that its peak could be seen. A small v is a vacancy.", "lab_check": "This method missed its lab check, whose mark was a mean miss of 25%. On 36 shifts of a host's atom with one or two known bonds changed, r²SCAN's mean miss was 0.63 eV, or 56% of the measured shifts' mean size (59% in HSE06 and 52% in PBEsol). Of the 34 that were measured at 0.3 eV or more, it gave 33 the right sign and 1 almost no shift, but it gave the smaller shift of Si–H in silicon the wrong sign. All are lines of O, C, Si, Ge or As, so no metal's line was checked, and none was measured at a lone defect in a bulk crystal. They are of the same bond at a surface, at an interface or in a film, where its strain, screening and charge differ. Our shift was too large in 13 of the 14 where our defect was charged (mostly O–H), and too small in 15 of the 22 where it was neutral. On 6 shifts between two forms of a guest, mostly in heavily doped or implanted samples, r²SCAN's mean miss was 2.55 eV (89%), with every sign right. Most of that miss is from two shifts in SiO₂ between forms of opposite charge, which it made about 2.5 times too large.", "known_error": "In our tests in r²SCAN, a cell about twice as large moved 35 shifts at 16 charged defects by a mean 0.02 eV (1.5% of their mean size) and at most 0.08, and 12 shifts at 6 neutral ones by a mean 0.04 eV (6%) and at most 0.15, at a deep defect in silicon. A cutoff of 600 eV with harder PAW files for the light elements moved 20 shifts by a mean 0.01 eV (0.7%). Like atoms' core levels in the perfect cells differ by up to 0.04 eV, and mostly by under 0.01, so a shift of under 0.1 eV means little. Searching 47 defects again, with three times the random moves, found a state that was over 0.1 eV lower at 5 of their 154 stable charges (3%), all in oxides.", "notes": ["Zn's own line isn't given, as this defect is the reference for Zn's other forms in this crystal.", "In our tests on a few gas molecules, the frozen core of this PAW file for Al put two Al 2p shifts a mean 0.15 eV (12%) off all-electron ΔSCF's in PySCF."], "lines": [{"line": "O 1s", "atom": "O6", "which": "the O whose bonds the defect changes most, or one of several such, which is on or near a site of its own, 2.0 Å from the nearest part of the defect", "neighbours_in_r²SCAN": "1 Al at 1.83 Å, 1 Zn at 2.03 Å and 4 La at 2.44 to 2.90 Å", "Bader_charge_in_r²SCAN_e": -1.47, "against": "the line of O in the perfect crystal", "shift_eV": {"r²SCAN": -0.48, "HSE06": -0.48, "PBEsol": -0.45}, "agreement_between_methods": "The three methods agree on the sign. They span 0.03 eV, or 6% of their mean size.", "parts_in_r²SCAN_eV": {"initial_state": -0.32, "screening": -0.16}, "alignment_and_images_included_in_r²SCAN_eV": -0.15, "reference_sites_in_r²SCAN": [{"neighbours": "2 Al at 1.90 Å and 4 La at 2.52 to 2.85 Å", "Bader_charge_e": -1.56}]}, {"line": "Al 2p", "atom": "Al16", "which": "of the Al at and around the defect, the one with the largest initial-state shift, which is on or near a site of its own, 3.8 Å from the nearest part of the defect", "neighbours_in_r²SCAN": "6 O at 1.83 to 1.92 Å", "Bader_charge_in_r²SCAN_e": 2.52, "against": "the line of Al in the perfect crystal", "shift_eV": {"r²SCAN": -0.28, "HSE06": -0.28, "PBEsol": -0.27}, "agreement_between_methods": "The three methods agree on the sign. They span 0.01 eV, or 4% of their mean size.", "parts_in_r²SCAN_eV": {"initial_state": -0.25, "screening": -0.03}, "alignment_and_images_included_in_r²SCAN_eV": -0.15, "reference_sites_in_r²SCAN": [{"neighbours": "6 O at 1.90 Å", "Bader_charge_e": 2.52}]}], "structure_in_r²SCAN": {"shape": "One Zn lies on a 6-fold site of Al, with 6 O at 2.03 Å.", "largest_force_eV_per_Å": 0.02, "triplet_above_the_closed_shell_at_this_structure_and_k_point_eV": 4.54, "nearest_and_most_shifted_atoms": {"columns": "atom, x, y and z (Å from the defect's middle), Bader charge (e), and initial-state shift (eV; Al 2p, La 3d and O 1s) from its own site in the perfect crystal, or for one of the defect's own atoms from its reference", "rows": ["Zn1 0.000 0.000 0.000 +1.37 –", "O2 0.226 -1.645 -1.160 -1.47 -0.32", "O3 -1.545 0.628 -1.151 -1.47 -0.32", "O4 -0.225 1.646 1.160 -1.47 -0.32", "O5 1.545 -0.627 1.152 -1.47 -0.32", "O6 1.309 1.023 -1.160 -1.47 -0.32", "O7 -1.309 -1.023 1.161 -1.47 -0.32", "La8 0.000 -0.001 -3.231 +2.15 -0.07", "La9 0.000 0.001 3.232 +2.15 -0.07", "La10 -2.668 1.540 1.077 +2.15 -0.13", "La11 2.669 -1.540 -1.076 +2.15 -0.13", "La12 2.668 1.541 1.078 +2.15 -0.13", "La13 -2.669 -1.541 -1.076 +2.15 -0.13", "La14 0.001 -3.082 1.077 +2.15 -0.13", "La15 -0.001 3.082 -1.077 +2.15 -0.13", "Al16 2.709 1.570 -2.206 +2.52 -0.25", "Al17 -2.709 -1.570 2.207 +2.52 -0.25"]}, "primitive_cell_Å": ["-2.6844 1.5498 4.3704", "-2.6844 -1.5498 -4.3704", "0.0000 -3.0997 4.3704"], "supercell_matrix": [[-1, 1, -1], [-1, 1, 3], [3, 1, -1]], "nearest_image_Å": 13.1}, "run_times": ["r²SCAN relaxation in VASP, with core levels and a triplet's single point (160 atoms): 2,824 s on 16 vCPUs (AMD EPYC).", "r²SCAN relaxation of the perfect cell in VASP, with core levels (160 atoms): 553 s on 16 vCPUs (AMD EPYC).", "r²SCAN single point in VASP, and its Bader charges in critic2, 2 runs (160 atoms): 594 to 1,015 s each on 16 vCPUs (AMD EPYC, Intel Xeon).", "r²SCAN single points without a core hole and with each, in VASP, from a semilocal warm-up, 3 runs (160 atoms): 522 to 1,867 s each on 16 vCPUs (AMD EPYC).", "HSE06 single point without a core hole, in VASP, from a semilocal warm-up, 2 runs (160 atoms): 2,071 to 2,710 s each on 16 vCPUs (AMD EPYC).", "HSE06 single point with a core hole, in VASP, from a semilocal warm-up, 4 runs (160 atoms): 1,713 to 2,389 s each on 16 vCPUs (AMD EPYC, Intel Xeon).", "PBEsol single points without a core hole and with each, in VASP, from a semilocal warm-up, 3 runs (160 atoms): 415 to 479 s each on 16 vCPUs (AMD EPYC).", "PBEsol single point without a core hole, in VASP, from a semilocal warm-up (160 atoms): 261 s on 16 vCPUs (AMD EPYC)."]}